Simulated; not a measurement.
{"formula": "Na2CoMn2S6", "space_group": "C2/m", "property": "Bader charges", "method": {"name": "r²SCAN, with Bader's analysis of the density", "program": "our DFT code", "known_error": "In our tests on over 100 crystals, our DFT code's and VASP's mean charges of an element differed by 0.01 e in the median, and by about 0.3 e at most, in perchlorates, where our DFT code's match a calculation with all the electrons."}, "notes": ["A Bader charge is not an oxidation state: in a salt it's usually smaller, and in an alloy it also counts how the atoms share the space.", "Our own script averages the atoms' charges, and gives any maximum of the density on a bond between two like atoms of a non-metal or metalloid to those atoms.", "Electrons between the atoms, as in an electride, count as an atom's unless the density has a maximum there.", "The remaining notes are on the crystal's structure and ground state.", "Without a U, r²SCAN can turn an insulating sulfide or selenide with moments into a metal, as r²SCAN did GaV₄S₈ in our tests, though most such metals had no gap in HSE06 either.", "r²SCAN can give a metal moments that are too large, or that the real one lacks, and can choose the wrong order."], "structure": {"cell": {"a": 6.007, "b": 10.26, "c": 6.978, "beta": 107.71}, "sites": [["Na", "4g", 0, 0.1709, 0], ["Co", "2c", 0, 0, 0.5], ["Mn", "4h", 0, 0.3321, 0.5], ["S", "4i", 0.2523, 0, 0.3111], ["S", "8j", 0.2233, 0.1605, 0.6935]], "relaxed_in": "r²SCAN", "starting_structure": "a calculated one from the Alexandria database"}, "values": {"mean_charges_e": {"Na": 0.86, "Co": 0.87, "Mn": 1.36, "S": -0.88}, "mean_basin_volumes_Å3": {"Na": 9.4, "Co": 9.1, "Mn": 9.5, "S": 26.2}}, "ground_state": {"method": "r²SCAN", "program": "our DFT code", "energy_above_hull_meV_per_atom": 38, "magnetic_order": "ferromagnetic"}, "notes_on_the_results": {"notes": ["The remaining notes are on the crystal's structure and ground state.", "The ground state's Fermi level lies about 0.4 eV above a gap of about 0.3 eV, with 1 electron between them for every 11 atoms."]}, "run_times": {"this_property": ["Our DFT code, r²SCAN single point with Bader charges (11 atoms, 480 k-points, spin-polarised): 73 s on 16 vCPUs (Intel Xeon)."]}}